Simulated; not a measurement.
{"formula": "Cu2CdSnSe4", "space_group": "I-42m", "property": "the band gap in LAK, TASK, mTASK or HLE17, semilocal stand-ins for a hybrid", "method": {"name": "a meta-GGA made for gaps, starting from the crystal as relaxed in r²SCAN", "program": "VASP 6.6.1", "settings": {"functional": "HLE17"}, "run_in": "HLE17", "in_general": "Each meta-GGA is self-consistent on the ground state's structure and magnetic order, without spin–orbit coupling. In our tests against measured gaps, mean errors for s–p semiconductors and wide-gap insulators were: TASK +0.1 and −0.5 eV, mTASK +0.4 and +0.5, LAK −0.2 and −2.4, HLE17 −0.3 and −1.7, and r²SCAN −0.6 and −2.5. All were low for oxides with empty d shells, and TASK averaged −0.7 in oxides and fluorides. VASP gives the levels, and our own scripts find the band edges. Any check in GPAW calls Libxc through a wrapper of our own for LAK and HLE17, and makes some of its PAW files afresh.", "caveats": ["HLE17's authors scaled its exchange and correlation empirically, partly to match semiconductors' measured band gaps, and this crystal may have been among those used."]}, "structure": {"cell": {"a": 5.853, "c": 11.467}, "sites": [["Cu", "4d", 0, 0.5, 0.25], ["Cd", "2a", 0, 0, 0], ["Sn", "2b", 0, 0, 0.5], ["Se", "8i", 0.2441, 0.2441, 0.3595]], "relaxed_in": "r²SCAN", "starting_structure": "a measured one from the Crystallography Open Database"}, "values": {"band_gap_in_HLE17_in_eV": 0.16, "excess_of_the_least_direct_gap_over_the_band_gap_in_HLE17_in_eV": 0}, "notes_on_the_results": {"notes": ["Band gap in HLE17, by VASP, on the structure that r²SCAN gave: 0.16 eV, direct, at Γ.", "Band gap in r²SCAN itself, by our DFT code in the ground state: none, or under 0.05 eV, as the valence and conduction bands touch or nearly do. The valence bands' top is at a point near k = (0.02, 0, 0.01), and the conduction bands' bottom at Γ. The bands cross or nearly do, for instance at Γ. Here k is in the reciprocal axes of the conventional cell."]}, "run_times": {"this_calculation": ["VASP, HLE17 ground state and band-edge search (8 atoms, 147 k-points): 2.8 min on 16 vCPUs (Intel Xeon)."]}}